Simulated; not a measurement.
{"formula": "C16H16CuN2O5", "space_group": "P-1", "property": "Bader charges", "method": {"name": "r²SCAN+rVV10, with Bader's analysis of the density", "program": "our DFT code", "known_error": "In our tests on over 100 crystals, our DFT code's and VASP's mean charges of an element differed by 0.01 e in the median, and by about 0.3 e at most, in perchlorates, where our DFT code's match a calculation with all the electrons."}, "notes": ["Sites are numbered by element in the order of the structure's list, and are given only where an element's atoms differ by 0.05 e or more.", "A Bader charge is not an oxidation state: in a salt it's usually smaller, and in an alloy it also counts how the atoms share the space.", "Our own script averages the atoms' charges, and gives any maximum of the density on a bond between two like atoms of a non-metal or metalloid to those atoms.", "The remaining notes are on the crystal's structure and ground state.", "r²SCAN binds monovalent Cu in oxides too weakly against divalent Cu and the metal, by about 0.1 eV for each Cu atom in our test against measurement. So it makes Cu₂O unstable against CuO and Cu, though the real one is stable.", "Without a U, the gap in r²SCAN+rVV10 of a compound with moments on an open d shell can be several times too narrow.", "r²SCAN+rVV10 can choose the wrong magnetic order, or give one to a crystal that really has none."], "caution": "The crystal's structure or ground state is in some doubt; see the notes after the results.", "values": {"mean_charges_e": {"N": -1.32, "H": 0.15, "Cu": 1.2, "C": 0.33, "O": -1.24}, "charges_of_unlike_sites_e": {"H1": 0.15, "H2": 0.09, "H3": 0.04, "H4": 0.08, "H5": 0.06, "H6": 0.11, "H7": 0.05, "H8": 0.14, "H9": 0.1, "H10": 0.09, "H11": 0.06, "H12": 0.03, "H13": 0.11, "H14": 0.63, "H15": 0.63, "H16": 0.07, "C1": -0.05, "C2": 0.51, "C3": -0.02, "C4": 1.71, "C5": 0.0, "C6": -0.03, "C7": 0.5, "C8": -0.03, "C9": 1.7, "C10": 0.51, "C11": 0.53, "C12": -0.02, "C13": -0.02, "C14": 0.01, "C15": -0.05, "C16": -0.02, "O1": -1.2, "O2": -1.22, "O3": -1.26, "O4": -1.28, "O5": -1.27}, "mean_basin_volumes_Å3": {"N": 12.7, "H": 5.7, "Cu": 10.3, "C": 9.6, "O": 16.9}}, "structure": {"cell": {"a": 7.085, "b": 10.464, "c": 10.822, "alpha": 93.69, "beta": 106.28, "gamma": 102.72}, "sites": [["N", "2i", 0.1393, 0.3098, 0.0205], ["N", "2i", 0.2515, 0.4572, 0.2439], ["H", "2i", 0.0154, 0.1231, 0.9165], ["H", "2i", 0.023, 0.1966, 0.7054], ["H", "2i", 0.097, 0.3798, 0.5794], ["H", "2i", 0.119, 0.8929, 0.5114], ["H", "2i", 0.1038, 0.5399, 0.6518], ["H", "2i", 0.2815, 0.4652, 0.4381], ["H", "2i", 0.33, 0.4932, 0.6688], ["H", "2i", 0.2853, 0.5926, 0.903], ["H", "2i", 0.3868, 0.7082, 0.0821], ["H", "2i", 0.3647, 0.0945, 1.0082], ["H", "2i", 0.3932, 0.9211, 0.2475], ["H", "2i", 0.3604, 0.1008, 0.7277], ["H", "2i", 0.4345, 0.7088, 0.4873], ["H", "2i", 0.405, 0.1522, 0.3005], ["H", "2i", 0.4526, 0.7847, 0.7831], ["H", "2i", 0.4547, 0.0821, 0.5933], ["Cu", "2i", 0.1349, 0.2638, 0.1946], ["C", "2i", 0.0071, 0.944, 0.5252], ["C", "2i", 0.0739, 0.2265, 0.9098], ["C", "2i", 0.0811, 0.2688, 0.792], ["C", "2i", 0.1231, 0.1139, 0.3958], ["C", "2i", 0.159, 0.4023, 0.7871], ["C", "2i", 0.171, 0.4552, 0.6639], ["C", "2i", 0.2158, 0.4394, 0.0181], ["C", "2i", 0.2279, 0.4879, 0.9037], ["C", "2i", 0.2359, 0.8905, 0.9065], ["C", "2i", 0.281, 0.5225, 0.1446], ["C", "2i", 0.3073, 0.524, 0.3628], ["C", "2i", 0.366, 0.6575, 0.1635], ["C", "2i", 0.3922, 0.6594, 0.3887], ["C", "2i", 0.4217, 0.729, 0.2871], ["C", "2i", 0.4038, 0.0042, 0.9815], ["C", "2i", 0.5057, 0.875, 0.3058], ["O", "2i", 0.0569, 0.9078, 0.8851], ["O", "2i", 0.1031, 0.2273, 0.363], ["O", "2i", 0.2383, 0.0514, 0.3662], ["O", "2i", 0.273, 0.7852, 0.8708], ["O", "2i", 0.4585, 0.2332, 0.267]], "relaxed_in": "r²SCAN+rVV10", "starting_structure": "a measured one from the Crystallography Open Database"}, "ground_state": {"method": "r²SCAN+rVV10", "program": "our DFT code", "energy_above_hull_meV_per_atom": 183, "magnetic_order": "antiferromagnetic", "kind_of_order_is_decided_in_this_method": false}, "notes_on_the_results": {"notes": ["The remaining notes are on the crystal's structure and ground state.", "Its volume ends 7% smaller than in the measured structure from which it began. The calculation leaves out thermal and zero-point expansion.", "The magnetic order is undecided, since the lowest states are too close to rank with confidence.", "The gap depends on the order: in r²SCAN+rVV10 and on the same k-points, another state, with a net moment of 1.0 μB per formula unit, has a gap that is 0.14 eV narrower."]}, "run_times": {"this_property": ["Our DFT code, r²SCAN+rVV10 single point with Bader charges (80 atoms, 60 k-points, spin-polarised): 3.6 min on 16 vCPUs (AMD EPYC)."]}}